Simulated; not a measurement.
{"formula": "Sr2PuO4", "space_group": "Pbam", "property": "magnetic ground state among collinear orders", "method": {"name": "r²SCAN+U (U = 1 eV on Pu)", "program": "dft", "known_error": "Our tests don't give its error for the magnetic order of a compound of Np or Pu, and it can choose the wrong order, or give one to a crystal that really has none."}, "notes": ["The moments are spins alone, and a site's is that within a sphere whose radius is about 0.4 of its atom's shortest bond.", "A label such as O2 counts that element's sites, in the structure's order.", "The values with spin–orbit coupling rest on a further run, with no atom moved and the spins started along c. All the others leave it out. A small change in an actinide's spin doesn't show that the coupling matters little.", "The moments on plutonium are the spins alone, without the orbital moment, which opposes the spin and is usually as large or larger. The real moments on plutonium, and their order, may be quite different, or they may vanish."], "caution": "Some of these results are doubtful; see the notes after them.", "values": {"magnetic_order": "antiferromagnetic", "kind_of_order_is_decided_in_this_method": true, "net_moment_μB_per_formula_unit": 0.0, "site_moments_μB": {"Pu": [3.53, -3.53], "O2": [0.04, -0.04]}, "with_spin_orbit": {"sizes_of_spin_moments_μB": {"Pu": 3.35}}, "without_it_on_the_same_k_points": {"sizes_of_spin_moments_μB": {"Pu": 3.53}}, "list_of_orders": [{"order": "the ground state's order (spins opposed in all of the Pu–Pu pairs at 3.60 Å, half at 6.00 Å and all at 6.11 Å)", "energy_meV_per_magnetic_atom": -3.6}, {"order": "spins opposed in all of the Pu–Pu pairs at 3.60 Å, all at 6.00 Å and none at 6.11 Å", "energy_meV_per_magnetic_atom": -3.5}, {"order": "spins opposed in all of the Pu–Pu pairs at 3.60 Å, half at 6.00 Å and none at 6.11 Å", "energy_meV_per_magnetic_atom": -3.5}, {"order": "spins opposed in all of the Pu–Pu pairs at 3.60 Å, none at 6.00 Å and none at 6.11 Å", "energy_meV_per_magnetic_atom": -3.5}, {"order": "parallel spins", "energy_meV_per_magnetic_atom": 0}]}, "structure": {"cell": {"a": 6.112, "b": 10.326, "c": 3.59}, "sites": [["Sr", "4g", 0.0635, 0.3205, 0], ["Pu", "2b", 0, 0, 0.5], ["O", "4g", 0.2247, 0.0449, 0], ["O", "4h", 0.1422, 0.807, 0.5]], "relaxed_in": "r²SCAN+U (U = 1 eV on Pu)", "starting_structure": "a calculated one from the Open Quantum Materials Database"}, "ground_state": {"method": "r²SCAN+U", "program": "dft", "energy_above_hull_meV_per_atom": 0}, "notes_on_the_results": {"notes": ["By their coarse meshes of k-points, the list's energies can be several meV off.", "Spins are opposed in all of the Pu–Pu pairs at 3.59 Å. The spins form (101) layers 1.5 Å apart, two up and two down.", "This is the lowest state found from eight collinear starts. The list's distances and energies, per Pu, are from rougher runs with fewer k-points, on the structure relaxed from parallel spins. With the two compared states relaxed and with the full k-points, this state lies 3.8 meV per Pu below parallel spins. The list leaves out further states, from +0.5 up.", "The electrons with a U may settle in several states, and this is the lowest that a search found in this cell."]}}